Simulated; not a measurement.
{"formula": "ScCo2Al", "space_group": "Pmma", "property": "plasma frequency and Fermi velocity", "method": {"name": "r²SCAN", "program": "The DFT code and BoltzTraP2 26.3.1", "known_error": "In our tests on 28 metals, its plasma frequencies missed the measured ones by 13% in the median and were mostly too high, most of all in the magnets Fe and FeSn, at 1.7 and 2.6 times the measured."}, "notes": ["BoltzTraP2 interpolated the bands from 712 irreducible k-points. The sums over the Fermi surface are at 300 K, without spin–orbit coupling. The plasma frequency is Drude's, unscreened. All electrons are taken to have one mean free path λ, which isn't calculated. Correlations that make electrons heavier are left out.", "These are the figures of the magnetic order that is given, and can change much with that order.", "The remaining notes are on the crystal's structure and ground state.", "r²SCAN puts the magnetic metals Cr, Fe and Co too low in energy beside many of their compounds, so one that has been made can seem unstable, most of all where that element is among its competing phases.", "r²SCAN can give a metal moments that are too large, or that the real one lacks, and can choose the wrong order."], "caution": "The crystal's structure or ground state is in some doubt; see the notes after the results.", "values": {"plasma_frequency_eV": 3.27, "rms_fermi_velocity_1e5_m_per_s": 3.05, "resistivity_times_mean_free_path_1e-16_ohm_m2": 16.4, "lowest_plasma_frequency_eV": 2.51, "highest_plasma_frequency_eV": 3.9, "resistivity_times_mean_free_path_along_best_axis_1e-16_ohm_m2": 13.5, "resistivity_times_mean_free_path_along_worst_axis_1e-16_ohm_m2": 28.2, "spin_polarisation_of_current_percent": 38}, "structure": {"cell": {"a": 4.662, "b": 3.96, "c": 6.484}, "sites": [["Sc", "2e", 0.25, 0, 0.3059], ["Co", "2b", 0, 0.5, 0], ["Co", "2e", 0.25, 0, 0.8864], ["Al", "2f", 0.25, 0.5, 0.6459]], "relaxed_in": "r²SCAN", "starting_structure": "a guess, made by putting other elements into a known structure and scaling its cell"}, "ground_state": {"method": "r²SCAN", "program": "dft", "energy_above_hull_meV_per_atom": 95, "magnetic_order": "ferromagnetic", "kind_of_order_is_decided_in_this_method": false}, "notes_on_the_results": {"notes": ["The plasma frequency is 3.90 eV along b, 3.26 along a and 2.51 along c, with a root mean square of 3.27.", "The resistivity times λ is 13.5 × 10⁻¹⁶ Ω m² along a, 13.6 along b and 28.2 along c, with a harmonic mean of 16.4.", "The mean plasma frequency is 2.72 eV for the majority spin and 1.82 eV for the minority spin, which add in squares. In these sums the two spins have 0.18 and 0.48 states per eV and atom, with root-mean-square velocities of 4.83 and 1.99 × 10⁵ m/s. With one relaxation time, the current's spin polarisation is 38%, in favour of the majority spin.", "The remaining notes are on the crystal's structure and ground state.", "Another structure of this formula, one from the Materials Project in space group Fm-3m, lies 90 meV per atom below the crystal.", "The magnetic order is undecided, since the lowest states are too close to rank with confidence."]}, "run_times": {"this_property": ["r²SCAN single point with band energies, 6 runs (8 atoms, 756 k-points, spin-polarised): from 21 s (bands at 108 k-points) to 37 s (bands at 288 k-points) on 16 vCPUs (Intel Xeon), summing to 2.8 min.", "BoltzTraP2, band interpolation and Boltzmann transport, 3 runs (8 atoms): from 6 s (13 bands, 108 irreducible k-points) to 9 s (14 bands, 712 irreducible k-points) on 4 vCPUs (Intel Xeon), summing to 22 s.", "Together these used 46 vCPU-minutes."]}}